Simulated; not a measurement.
{"formula": "K3AuSe2", "space_group": "R-3c", "property": "infrared spectrum", "method": {"name": "r²SCAN+rVV10, from the harmonic vibrations at Γ and the Born charges, with the response to a field in r²SCAN", "program": "dft", "known_error": "In our tests of r²SCAN on 200 measured infrared and Raman lines of 41 crystals, half of the frequencies were within 1.6% and nine in ten within 7%, soft ones worst, but no intensity was compared with a measurement."}, "notes": ["By symmetry, the optical modes are 2A1g + 5Eg, seen in Raman spectra alone; 3A2u + 6Eu, seen in infrared spectra alone; and 3A1u + 3A2g, seen in neither.", "Only a few kinds of bond are examined in naming a mode's motion, so it may also stretch others.", "The lines are at their harmonic, transverse frequencies. Stability away from Γ wasn't calculated. Intensities are areas, averaged over directions and for a mole of the formula as it's written. A relative one has the largest as 100, and is null where symmetry forbids the line. Brackets give the direction of the field that is absorbed. Only the main shares of the kinetic energy are given.", "The values leave out spin–orbit coupling.", "The remaining notes are on the crystal's structure and ground state.", "The gap in r²SCAN+rVV10 is typically 20 to 30% too narrow, by our tests.", "With spin–orbit coupling a gap in r²SCAN+rVV10 is usually too narrow, so it needn't be nearer the real one than the gap without."], "caution": "Some of these results are doubtful; see the notes after them.", "values": {"infrared_active_lines": 9, "strongest_line_cm-1": 140, "its_intensity_km_per_mol": 166, "total_intensity_km_per_mol": 503, "highest_polar_longitudinal_frequency_cm-1": 252, "lines": [{"frequency_cm-1": 48, "symmetry": "Eu (⊥ c)", "relative_intensity": 0, "raman_active": false, "kinetic_energy": "Au 82%", "motion": "shifts AuSe₂ groups"}, {"frequency_cm-1": 53, "symmetry": "A1u", "relative_intensity": null, "raman_active": false, "kinetic_energy": "Au 61%, Se 37%", "motion": "shifts AuSe₂ groups"}, {"frequency_cm-1": 70, "symmetry": "Eg", "relative_intensity": null, "raman_active": true, "kinetic_energy": "Se 80%, K 20%", "motion": "turns AuSe₂ groups"}, {"frequency_cm-1": 74, "symmetry": "Eu (⊥ c)", "relative_intensity": 4, "raman_active": false, "kinetic_energy": "Au 54%, K 24%, Se 22%", "motion": "bends AuSe₂ groups"}, {"frequency_cm-1": 79, "symmetry": "Eg", "relative_intensity": null, "raman_active": true, "kinetic_energy": "K 66%, Se 34%"}, {"frequency_cm-1": 87, "symmetry": "A2u (∥ c)", "relative_intensity": 59, "raman_active": false, "kinetic_energy": "K 79%"}, {"frequency_cm-1": 93, "symmetry": "Eu (⊥ c)", "relative_intensity": 10, "raman_active": false, "kinetic_energy": "K 95%"}, {"frequency_cm-1": 94, "symmetry": "Eu (⊥ c)", "relative_intensity": 2, "raman_active": false, "kinetic_energy": "Se 61%, K 22%, Au 17%", "motion": "bends AuSe₂ groups"}, {"frequency_cm-1": 96, "symmetry": "Eg", "relative_intensity": null, "raman_active": true, "kinetic_energy": "Se 59%, K 41%", "motion": "turns AuSe₂ groups"}, {"frequency_cm-1": 106, "symmetry": "A2g", "relative_intensity": null, "raman_active": false, "kinetic_energy": "K 99%"}, {"frequency_cm-1": 107, "symmetry": "A2u (∥ c)", "relative_intensity": 0, "raman_active": false, "kinetic_energy": "K 95%"}, {"frequency_cm-1": 116, "symmetry": "A1g", "relative_intensity": null, "raman_active": true, "kinetic_energy": "K 96%"}, {"frequency_cm-1": 120, "symmetry": "Eg", "relative_intensity": null, "raman_active": true, "kinetic_energy": "K 91%"}, {"frequency_cm-1": 130, "symmetry": "Eu (⊥ c)", "relative_intensity": 45, "raman_active": false, "kinetic_energy": "K 67%, Se 33%"}, {"frequency_cm-1": 133, "symmetry": "A1u", "relative_intensity": null, "raman_active": false, "kinetic_energy": "K 98%"}, {"frequency_cm-1": 137, "symmetry": "A2g", "relative_intensity": null, "raman_active": false, "kinetic_energy": "K 100%"}, {"frequency_cm-1": 140, "symmetry": "Eu (⊥ c)", "relative_intensity": 100, "raman_active": false, "kinetic_energy": "K 62%, Se 37%"}, {"frequency_cm-1": 149, "symmetry": "Eg", "relative_intensity": null, "raman_active": true, "kinetic_energy": "K 83%, Se 17%"}, {"frequency_cm-1": 207, "symmetry": "A2g", "relative_intensity": null, "raman_active": false, "kinetic_energy": "Se 99%", "motion": "stretches Au–Se symmetrically"}, {"frequency_cm-1": 210, "symmetry": "A1g", "relative_intensity": null, "raman_active": true, "kinetic_energy": "Se 96%", "motion": "stretches Au–Se symmetrically"}, {"frequency_cm-1": 235, "symmetry": "A2u (∥ c)", "relative_intensity": 84, "raman_active": false, "kinetic_energy": "Se 58%, Au 40%", "motion": "stretches Au–Se antisymmetrically"}, {"frequency_cm-1": 239, "symmetry": "A1u", "relative_intensity": null, "raman_active": false, "kinetic_energy": "Se 61%, Au 39%", "motion": "stretches Au–Se antisymmetrically"}]}, "structure": {"cell": {"a": 8.836, "c": 18.083}, "sites": [["K", "18e", 0.2908, 0, 0.25], ["Au", "6b", 0, 0, 0], ["Se", "12c", 0, 0, 0.1344]], "relaxed_in": "r²SCAN+rVV10", "starting_structure": "a measured one from the Crystallography Open Database"}, "ground_state": {"method": "r²SCAN+rVV10", "program": "dft", "energy_above_hull_meV_per_atom": 0, "magnetic_order": "none"}, "notes_on_the_results": {"notes": ["The second strongest line, at 235 cm⁻¹, is 84% as strong as the strongest, so a small error could make them change places.", "The Born charges, as means over directions and each element's atoms, are 1.07 for K, 0.09 for Au and −1.65 for Se. A line's dipole needn't follow from the mean Born charges, since their principal values run from −0.71 to 1.67 for Au and from −2.39 to −1.28 for Se."]}, "run_times": {"this_property": ["r²SCAN+rVV10 finite-difference Γ-point phonons with their ground state (12 atoms, 50 k-points): 58 s on 16 vCPUs (AMD EPYC).", "r²SCAN DFPT permittivity and Born charges with their ground state (12 atoms, 50 k-points, further k-points of its own for the field's response): 28 s on 16 vCPUs (AMD EPYC).", "Together these used 23 vCPU-minutes."]}}